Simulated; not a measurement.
{"formula": "La3Tl", "space_group": "Pm-3m", "property": "optical response and colour of a metal", "method": {"name": "r²SCAN", "program": "dft", "known_error": "In our tests on 21 metals, its reflectance near 633 nm missed the measured one by 4 percentage points in the median, but by 19 to 28 in copper, TiN and AuAl₂, and in an earlier test by 38 in VN."}, "notes": ["The spectrum is that of independent particles, without local fields or spin–orbit coupling. The free electrons' damping isn't calculated, but taken as 0.1 eV. The transitions between bands are smeared by 0.1 eV, and their lifetimes, which would smooth peaks and dips, are left out.", "A reflectance is a flat surface's at normal incidence, and the colour is that of its mirror reflection in daylight. They and ε are means over polarisations. The film is free-standing and has that mean ε, and the sunlight is AM1.5G. The sphere is far smaller than the wavelength, and a value for a range is a mean over photon energy.", "These are the figures of the magnetic order that is given, and can change much with that order. The plasma energy and colour can be far off if the moments are false. r²SCAN misplaces the f levels of La, so the transitions from or to them are unreliable.", "The lowest plasmon is taken as the first energy at which ε₁ rises through zero with an ε₂ under 2, or under 5 if that zero is sharp. The strongest peak of energy loss can lie far higher. Over 8 eV ε₁ often grazes zero, so the plasmon can be many eV wide, and another zero could have counted. Its energy hasn't been tested against measurement."], "caution": "The crystal's structure or ground state is in some doubt; see the notes after the results.", "structure": {"cell": {"a": 5.077}, "sites": [["La", "3c", 0, 0.5, 0.5], ["Tl", "1a", 0, 0, 0]], "relaxed_in": "r²SCAN", "starting_structure": "a measured one from the Crystallography Open Database"}, "values": {"unscreened_plasma_energy_of_free_electrons_eV": 3.41, "lowest_plasmon_eV": 9.59, "interband_onset_eV": null, "reflectance_percent": {"450 nm": 61, "550 nm": 66, "633 nm": 67, "650 nm": 67}, "permittivity_at_633_nm": {"ε1": -12, "ε2": 24}, "interband_ε2": {"0.5 eV": 62, "0.75 eV": 50, "1 eV": 44, "1.25 eV": 41, "1.5 eV": 34, "2 eV": 23, "3 eV": 8.5, "5 eV": 7.2}, "plasmonic_quality_−ε1/ε2_at_633_nm": 0.48, "colour_CIELAB": {"L*": 85, "a*": -3, "b*": 4, "C*": 5}, "sunlight_absorbed_by_an_opaque_piece_percent": 35, "daylight_through_a_10_nm_film_percent": 21, "absorption_of_a_small_sphere_in_water_um2_per_um3": {"400 to 700 nm": 19, "700 to 1350 nm": 3.9}, "mean_interband_ε2_from_800_to_2500_nm": 45}, "ground_state": {"method": "r²SCAN", "program": "dft", "energy_above_hull_meV_per_atom": 3, "magnetic_order": "ferromagnetic", "kind_of_order_is_decided_in_this_method": false}, "notes_on_the_results": {"notes": ["The mean ε₁ first rises through zero at 0.94 eV, but with an ε₂ of 46 that is too damped to count as a plasmon. The lowest zero that is sharp, or has little loss, is the plasmon at 9.59 eV.", "Up to 8 eV, the mean ε₂ of the transitions between bands has a local peak of 12 at 4.0 eV. It is already over 1 at 0.3 eV, the lowest energy that is looked at, so no onset is given. A clear window, in which it stays under 1 just above the plasmon, is looked for only where the plasmon lies under 5 eV.", "Between 0.5 and 5 eV, a small sphere of it in water absorbs with its most prominent peak at 3.22 eV, where its cross-section for each volume is 46 μm² per μm³ and ε is −3.1 + 7.5i. By 5 eV that cross-section has risen further, to 75. The sphere's plasmon needs ε₁ near −3.5 and a small ε₂.", "The remaining notes are on the crystal's structure and ground state.", "The magnetic order is undecided, since the lowest states are too close to rank with confidence. DFT often gives a metal weak moments that the real one lacks, so this one's may not be real."]}, "run_times": {"this_property": ["r²SCAN single point with independent-particle optics (4 atoms, 2,048 k-points, 72 empty bands, spin-polarised): 6.7 min on 4 vCPUs (AMD EPYC)."]}}